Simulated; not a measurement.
{"formula": "Nb2NiGe2", "space_group": "C2/m", "property": "optical response and colour of a metal", "method": {"name": "r²SCAN", "program": "dft", "known_error": "In our tests on 21 metals, its reflectance near 633 nm missed the measured one by 4 percentage points in the median, but by 19 to 28 in copper, TiN and AuAl₂, and in an earlier test by 38 in VN."}, "notes": ["The spectrum is that of independent particles, without local fields or spin–orbit coupling. The free electrons' damping isn't calculated, but taken as 0.1 eV. The transitions between bands are smeared by 0.1 eV, and their lifetimes, which would smooth peaks and dips, are left out.", "A reflectance is a flat surface's at normal incidence, and the colour is that of its mirror reflection in daylight. They and ε are means over polarisations. The film is free-standing and has that mean ε, and the sunlight is AM1.5G. The sphere is far smaller than the wavelength, and a value for a range is a mean over photon energy.", "The lowest plasmon is taken as the first energy at which ε₁ rises through zero with an ε₂ under 2, or under 5 if that zero is sharp. The strongest peak of energy loss can lie far higher. Over 8 eV ε₁ often grazes zero, so the plasmon can be many eV wide, and another zero could have counted. Its energy hasn't been tested against measurement."], "structure": {"cell": {"a": 9.736, "b": 3.77, "c": 9.326, "beta": 117.89}, "sites": [["Nb", "4i", 0.0161, 0, 0.177], ["Nb", "4i", 0.193, 0, 0.6066], ["Ni", "4i", 0.2942, 0, 0.1587], ["Ge", "4i", 0.3495, 0, 0.937], ["Ge", "4i", 0.4685, 0, 0.6145]], "relaxed_in": "r²SCAN", "starting_structure": "a calculated one from the Open Quantum Materials Database"}, "values": {"unscreened_plasma_energy_of_free_electrons_eV": 2.22, "least_unscreened_plasma_energy_over_polarisations_eV": 2.13, "polarisation_of_plasmon_and_onset": "none, as they are those of the mean ε", "lowest_plasmon_eV": 19.77, "interband_onset_eV": null, "reflectance_percent": {"450 nm": 49, "550 nm": 51, "633 nm": 54, "650 nm": 53}, "permittivity_at_633_nm": {"ε1": 5.8, "ε2": 24}, "interband_ε2": {"0.5 eV": 68, "0.75 eV": 47, "1 eV": 37, "1.25 eV": 30, "1.5 eV": 26, "2 eV": 24, "3 eV": 16, "5 eV": 11}, "colour_CIELAB": {"L*": 77, "a*": 2, "b*": 3, "C*": 3}, "sunlight_absorbed_by_an_opaque_piece_percent": 45, "daylight_through_a_10_nm_film_percent": 22, "width_of_hyperbolic_range_eV": 0.0, "absorption_of_a_small_sphere_in_water_um2_per_um3": {"400 to 700 nm": 12, "700 to 1350 nm": 4.5}, "mean_interband_ε2_from_800_to_2500_nm": 39}, "ground_state": {"method": "r²SCAN", "program": "dft", "energy_above_hull_meV_per_atom": 34, "magnetic_order": "none"}, "notes_on_the_results": {"notes": ["The free electrons' plasma energy is 2.22 eV (2.3 at 17° from c, 2.2 at 45° from a and 2.1 along b). The mean ε₁ first rises through zero at 0.20 eV, but with an ε₂ of 139 that is too damped to count as a plasmon. The lowest zero that is sharp, or has little loss, is the plasmon at 19.77 eV.", "The mean ε₂ of the transitions between bands is already over 1 at 0.3 eV, the lowest energy that is looked at, so no onset is given. A clear window, in which it stays under 1 just above the plasmon, is looked for only where the plasmon lies under 5 eV.", "At 633 nm, depending on the polarisation, the reflectance runs from 52 to 57%, a contrast of 6 points by the unrounded values.", "The absorption of a small sphere of it in water has no strong, clear peak between 0.5 and 5 eV, but rises to 39 μm² per μm³ by 5 eV. The sphere's plasmon needs ε₁ near −3.5 and a small ε₂.", "From 5.70 eV to 6.53 eV, ε₁ is negative for one polarisation and positive for another, and that is the widest of several such stretches. But to count as hyperbolic it has to be larger in size than ε₂ in both, and no such range is 0.05 eV wide. Within that stretch it comes nearest at 6.42 eV, where ε is −2.3 + 12i along b and 2.4 + 12i at 27° from a."]}, "run_times": {"this_property": ["r²SCAN single point with independent-particle optics (10 atoms, 480 k-points, 240-point k-mesh for the optics, 150 bands, k·p interpolation between the k-points): 53 s on 16 vCPUs (AMD EPYC)."]}}